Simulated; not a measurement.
{"material": "ScSi on In₂AsP(001)", "family": "semiconductors under one contact", "design": {"semiconductor": "In2AsP", "face": "(001)", "contact": "ScSi"}, "name": "ScSi on In₂AsP(001)", "semiconductor": "In2AsP", "semiconductor_face": "(001)", "contact": "ScSi", "contact_structure": "CrB type", "contact_space_group": "Cmcm", "spin": "none, so any magnetic order is left out", "terminating_element": null, "segregated_element": null, "method": "Periodic cells of alternating semiconductor and contact, each with two interfaces and its own orientation of the contact, which takes the strain. The learned potential PET-MAD chose each cell's endings and arrangement. Our DFT code then relaxed all but the semiconductor's middle in r²SCAN (PAW, 480 eV). A barrier joins r²SCAN's Fermi level to the bulk's HSE06 band edges through the electrostatic potential in that middle, with spin–orbit coupling in the valence edge. It and the interface energy are means of the cell's two interfaces. The interface energy is against the bulk semiconductor and the strained contact, whose strain energy is the learned potential's, at the chemical potentials given, which are in the middle of any range that is left free, and against the pure element for any added atoms. That with no reservoir has each cell at the potentials that favour it least, of those that the two crystals allow with the difference between the two mixed elements held as given. A relaxation has settled once its forces are under 0.12 eV/Å and the next step promises under 0.03 eV, or once they are under 0.35 eV/Å and two steps have gained under 0.03 eV.", "check_against_measurements": {"summary": "The calculated electron barriers were compared with 84 published values, for cleanly laid metals and a few silicides on 16 semiconductors, and their difference between two semiconductors under one contact was 0.42 eV off (root mean square), or 0.38 eV without two partly finished cases. Diamond, SiC, GaN and ZnO were then set aside, as their barriers had been 0.6 to 1.2 eV off in separate checks of changing the contact, and on the other eleven it was 0.30 eV off, against 0.58 eV for predicting none, with barriers that were 0.16 eV too low on average, and nearly 0.4 eV on ZnS, ZnTe and CdTe. The difference between two contacts on one III–V crystal was worse than predicting none, and so was that between two nitrides or other such compounds on Si or Ge. On Ge, counting a later comparison, six of the seven contacts that were calculated under 0.35 eV measure 0.49 to 0.60. The ordered alloys, InAs, GaSb, AlSb, AlP, BP, BAs, BeTe, CdSe, the polar faces of CdS, compound contacts on any of these but Si and Ge, hole barriers, interface energies and the effect of changing the face are unchecked.", "properties": {"electron barrier": {"bar": "missed, with an error in a change of 0.42 eV, against a bar of 0.40 and 1.50 for predicting no change, once two partly finished cases are counted", "least_change_taken_as_resolved": "0.45 eV"}}, "failed": {"a barrier's change between two contacts on one III–V crystal": "an error in a change of 0.22 eV, against a bar of 0.40 and 0.17 for predicting no change", "a barrier's change between two nitrides or other such compounds on Si or Ge": "an error in a change of 0.36 eV, against a bar of 0.40 and 0.26 for predicting no change"}}, "notes": ["arsenic's chemical potential is against its layers as r²SCAN relaxed them, which lie much further apart than in grey arsenic", "every interface is clean and at 0 K; the search lets the outer 3 to 4 Å of each crystal mix, which for a reactive metal can take up most or all of the contact, as that may be only 11 Å thick", "the search is short and can miss the lowest arrangement, and the barriers have no image lowering or band bending", "the k-mesh is shifted to leave out the zone's centre, so states at a band's very edge aren't sampled; a negative barrier means that the Fermi level lies in the band, and its size is rough", "VASP supplied the band edges' small steps from the k-mesh to the true extrema, and the spin–orbit shift", "the two mixed elements' chemical potentials differ as the energies of formation of InAs and InP do, or as nearly as the contact allows", "In₂AsP is an ordered crystal, which stands for the alloy with equal parts"], "caution": "Some of these results are doubtful; see the notes after them.", "electron_barrier_eV": -0.16, "hole_barrier_eV": 0.91, "hse06_band_gap_eV": 0.75, "interface_energy_J_per_m2": -0.94, "interface_energy_with_no_reservoir_J_per_m2": 0.26, "values_are": "means over the cells", "cells_without_a_result": 0, "barrier_standard_error_eV": 0.15, "barrier_standard_error_is": "from the difference between a cell's two interfaces", "chemical_potentials_against_the_elements_eV": {"In": -0.37, "As": -0.39, "P": -0.37, "Sc": -0.89, "Si": -0.89}, "cells": [{"contact_face": "(010)", "contact_strains_percent": [3.7, -4.8], "area_angstrom2": 72.2, "formula": "As20In36P21Sc31Si21", "electron_barrier_eV": -0.16, "hole_barrier_eV": 0.91, "interface_energy_J_per_m2": -0.94, "rough_electron_barriers_at_the_semiconductors_upper_and_lower_faces_from_the_field_in_its_middle_eV": [-0.31, 0.0], "k_mesh": [4, 4, 1], "largest_force_eV_per_angstrom": 0.053, "relaxation_settled": true, "thickest_mixed_layer_angstrom": 2.4, "contact_atoms": 52, "contact_atoms_over_3.6_angstrom_from_the_semiconductors": 31, "structure_from_the_learned_potential": {"lattice_angstrom": [[8.495, 0.0, 0.0], [0.0, 8.496, 0.0], [-0.725, 2.008, 41.772]], "species": ["Si", "Si", "Si", "Si", "Si", "Sc", "Sc", "Sc", "Sc", "Sc", "Sc", "Sc", "Sc", "Sc", "Sc", "P", "P", "P", "P", "P", "In", "In", "In", "In", "As", "As", "As", "As", "In", "In", "In", "In", "P", "P", "P", "P", "In", "In", "In", "In", "As", "As", "As", "As", "In", "In", "In", "In", "P", "P", "P", "P", "In", "In", "In", "In", "As", "As", "As", "As", "In", "In", "In", "In", "P", "P", "P", "P", "In", "In", "In", "In", "As", "As", "As", "As", "In", "In", "In", "In", "P", "P", "P", "P", "In", "In", "In", "In", "Sc", "Si", "As", "As", "As", "As", "Sc", "Sc", "Sc", "Sc", "Sc", "Sc", "Sc", "Sc", "Sc", "Sc", "Si", "Si", "Si", "Si", "Si", "Si", "Si", "Si", "Si", "Si", "Sc", "Sc", "Sc", "Sc", "Sc", "Sc", "Sc", "Sc", "Sc", "Sc", "Si", "Si", "Si", "Si", "Si"], "cartesian_positions_angstrom": [[4.69, 5.532, -17.502], [8.061, 7.233, -17.502], [1.292, 3.811, -17.474], [2.965, 0.461, -17.472], [6.377, 2.135, -17.47], [2.128, 6.383, -16.948], [5.507, 8.086, -16.916], [7.246, 4.678, -16.915], [3.841, 3.0, -16.849], [0.418, 1.268, -16.849], [4.657, 5.619, -14.677], [8.092, 7.14, -14.678], [6.373, 2.132, -14.644], [1.325, 3.815, -14.639], [2.929, 0.454, -14.64], [2.127, 6.381, -14.418], [5.511, 8.144, -14.336], [7.234, 4.618, -14.333], [0.389, 1.237, -14.184], [3.86, 3.031, -14.18], [4.516, 7.517, -11.965], [8.232, 5.249, -11.965], [0.123, 8.19, -11.894], [4.126, 4.577, -11.888], [2.357, 0.002, -10.615], [1.892, 4.261, -10.612], [6.449, 0.016, -10.449], [6.299, 4.236, -10.458], [6.371, 6.371, -8.894], [6.371, 2.13, -8.918], [2.123, 6.379, -8.974], [2.122, 2.132, -9.003], [8.495, 6.372, -7.501], [8.495, 2.124, -7.501], [4.247, 6.372, -7.501], [4.247, 2.124, -7.501], [0.0, 0.0, -6.048], [8.495, 4.248, -6.048], [4.247, 0.0, -6.048], [4.247, 4.248, -6.048], [6.371, 8.496, -4.501], [6.371, 4.248, -4.501], [2.124, 8.496, -4.501], [2.124, 4.248, -4.501], [6.371, 6.372, -2.952], [6.371, 2.124, -2.952], [2.124, 6.372, -2.952], [2.124, 2.124, -2.952], [8.495, 6.372, -1.5], [8.495, 2.124, -1.5], [4.247, 6.372, -1.5], [4.247, 2.124, -1.5], [0.0, 0.0, -0.047], [8.495, 4.248, -0.047], [4.247, 0.0, -0.047], [4.247, 4.248, -0.047], [6.371, 8.496, 1.5], [6.371, 4.248, 1.5], [2.124, 8.496, 1.5], [2.124, 4.248, 1.5], [6.371, 6.372, 3.048], [6.371, 2.124, 3.048], [2.124, 6.372, 3.048], [2.124, 2.124, 3.048], [8.495, 6.372, 4.501], [8.495, 2.124, 4.501], [4.247, 6.372, 4.501], [4.247, 2.124, 4.501], [0.0, 0.0, 5.954], [8.495, 4.248, 5.954], [4.247, 0.0, 5.954], [4.247, 4.248, 5.954], [6.371, 8.496, 7.501], [6.371, 4.248, 7.501], [2.124, 8.496, 7.501], [2.124, 4.248, 7.501], [6.388, 6.379, 9.084], [6.355, 2.104, 8.969], [2.107, 6.375, 9.036], [2.189, 2.133, 9.024], [8.489, 2.097, 10.446], [4.232, 6.458, 10.503], [0.014, 6.314, 10.541], [4.335, 2.105, 10.76], [3.608, 4.396, 11.902], [0.311, 8.444, 11.944], [3.298, 8.401, 11.972], [0.626, 4.347, 12.205], [6.652, 2.553, 12.19], [7.346, 0.78, 14.153], [5.606, 4.135, 14.218], [3.996, 7.508, 14.469], [2.265, 2.429, 14.577], [0.551, 5.917, 14.577], [1.454, 8.426, 14.848], [6.512, 6.69, 14.885], [3.049, 4.97, 14.903], [8.232, 3.337, 14.914], [4.778, 1.576, 14.926], [7.352, 0.744, 17.051], [5.644, 4.137, 17.075], [3.952, 7.545, 17.156], [0.548, 5.84, 17.194], [2.255, 2.446, 17.199], [6.493, 6.692, 17.699], [4.816, 1.596, 17.712], [3.112, 4.995, 17.728], [1.401, 8.395, 17.729], [8.186, 3.291, 17.725], [4.808, 5.837, 19.282], [8.192, 7.554, 19.286], [6.5, 2.443, 19.27], [3.103, 0.741, 19.312], [1.403, 4.143, 19.321], [5.653, 8.391, 19.938], [0.547, 1.595, 19.952], [7.347, 4.994, 19.951], [3.959, 3.293, 19.954], [2.255, 6.691, 19.956], [4.814, 5.834, 22.059], [8.203, 7.534, 22.06], [6.488, 2.447, 22.058], [3.096, 0.75, 22.067], [1.404, 4.142, 22.068], [5.652, 8.39, 22.699], [0.541, 1.608, 22.715], [7.36, 4.979, 22.726], [3.945, 3.306, 22.729], [2.266, 6.677, 22.715]]}, "structure_relaxed_in_r2scan": {"lattice_angstrom": [[8.495, 0.0, 0.0], [0.0, 8.496, 0.0], [-0.725, 2.011, 41.773]], "species": ["Si", "Si", "Si", "Si", "Si", "Sc", "Sc", "Sc", "Sc", "Sc", "Sc", "Sc", "Sc", "Sc", "Sc", "P", "P", "P", "P", "P", "In", "In", "In", "In", "As", "As", "As", "As", "In", "In", "In", "In", "P", "P", "P", "P", "In", "In", "In", "In", "As", "As", "As", "As", "In", "In", "In", "In", "P", "P", "P", "P", "In", "In", "In", "In", "As", "As", "As", "As", "In", "In", "In", "In", "P", "P", "P", "P", "In", "In", "In", "In", "As", "As", "As", "As", "In", "In", "In", "In", "P", "P", "P", "P", "In", "In", "In", "In", "Sc", "Si", "As", "As", "As", "As", "Sc", "Sc", "Sc", "Sc", "Sc", "Sc", "Sc", "Sc", "Sc", "Sc", "Si", "Si", "Si", "Si", "Si", "Si", "Si", "Si", "Si", "Si", "Sc", "Sc", "Sc", "Sc", "Sc", "Sc", "Sc", "Sc", "Sc", "Sc", "Si", "Si", "Si", "Si", "Si"], "cartesian_positions_angstrom": [[4.685, 5.528, -17.49], [8.063, 7.232, -17.493], [1.295, 3.813, -17.464], [2.96, 0.454, -17.461], [6.375, 2.131, -17.468], [2.127, 6.382, -16.942], [5.504, 8.083, -16.93], [7.245, 4.676, -16.932], [3.838, 2.994, -16.862], [0.418, 1.271, -16.862], [4.658, 5.605, -14.677], [8.089, 7.15, -14.678], [6.372, 2.131, -14.639], [1.333, 3.821, -14.635], [2.92, 0.445, -14.634], [2.126, 6.379, -14.379], [5.515, 8.124, -14.349], [7.232, 4.631, -14.351], [0.391, 1.251, -14.183], [3.86, 3.011, -14.182], [4.512, 7.455, -12.012], [8.231, 5.298, -12.012], [0.111, 8.223, -11.911], [4.136, 4.53, -11.909], [2.371, 0.0, -10.619], [1.877, 4.254, -10.619], [6.412, 0.024, -10.463], [6.332, 4.225, -10.465], [6.371, 6.372, -8.921], [6.371, 2.126, -8.923], [2.124, 6.375, -9.0], [2.124, 2.127, -9.02], [8.495, 6.372, -7.501], [8.495, 2.124, -7.501], [4.247, 6.372, -7.501], [4.247, 2.124, -7.501], [0.0, 0.0, -6.048], [8.495, 4.248, -6.048], [4.247, 0.0, -6.048], [4.247, 4.248, -6.048], [6.371, 8.496, -4.501], [6.371, 4.248, -4.501], [2.124, 8.496, -4.501], [2.124, 4.248, -4.501], [6.371, 6.372, -2.952], [6.371, 2.124, -2.952], [2.124, 6.372, -2.952], [2.124, 2.124, -2.952], [8.495, 6.372, -1.5], [8.495, 2.124, -1.5], [4.247, 6.372, -1.5], [4.247, 2.124, -1.5], [0.0, 0.0, -0.047], [8.495, 4.248, -0.047], [4.247, 0.0, -0.047], [4.247, 4.248, -0.047], [6.371, 8.496, 1.5], [6.371, 4.248, 1.5], [2.124, 8.496, 1.5], [2.124, 4.248, 1.5], [6.371, 6.372, 3.048], [6.371, 2.124, 3.048], [2.124, 6.372, 3.048], [2.124, 2.124, 3.048], [8.495, 6.372, 4.501], [8.495, 2.124, 4.501], [4.247, 6.372, 4.501], [4.247, 2.124, 4.501], [0.0, 0.0, 5.954], [8.495, 4.248, 5.954], [4.247, 0.0, 5.954], [4.247, 4.248, 5.954], [6.371, 8.496, 7.501], [6.371, 4.248, 7.501], [2.124, 8.496, 7.501], [2.124, 4.248, 7.501], [6.386, 6.382, 9.108], [6.341, 2.1, 8.99], [2.104, 6.374, 9.061], [2.188, 2.132, 9.064], [8.472, 2.084, 10.424], [4.23, 6.455, 10.504], [0.008, 6.326, 10.559], [4.324, 2.105, 10.744], [3.637, 4.383, 11.946], [0.312, 8.462, 11.98], [3.277, 8.402, 11.986], [0.623, 4.343, 12.221], [6.688, 2.505, 12.211], [7.353, 0.783, 14.183], [5.625, 4.132, 14.209], [3.995, 7.506, 14.457], [2.272, 2.435, 14.544], [0.556, 5.927, 14.57], [1.474, 8.426, 14.86], [6.508, 6.698, 14.883], [3.035, 4.977, 14.902], [8.25, 3.334, 14.915], [4.777, 1.593, 14.931], [7.362, 0.742, 17.067], [5.642, 4.145, 17.083], [3.958, 7.552, 17.162], [0.548, 5.845, 17.204], [2.257, 2.447, 17.201], [6.496, 6.696, 17.693], [4.814, 1.597, 17.714], [3.108, 4.998, 17.722], [1.404, 8.4, 17.727], [8.192, 3.294, 17.72], [4.807, 5.836, 19.297], [8.193, 7.559, 19.298], [6.5, 2.448, 19.28], [3.108, 0.743, 19.318], [1.405, 4.146, 19.324], [5.654, 8.394, 19.925], [0.548, 1.598, 19.937], [7.35, 4.998, 19.931], [3.956, 3.295, 19.936], [2.258, 6.694, 19.94], [4.808, 5.836, 22.076], [8.205, 7.541, 22.08], [6.49, 2.449, 22.072], [3.095, 0.748, 22.089], [1.403, 4.145, 22.093], [5.65, 8.392, 22.692], [0.546, 1.612, 22.713], [7.355, 4.981, 22.709], [3.945, 3.302, 22.712], [2.257, 6.677, 22.716]]}}], "notes_on_the_results": {"notes": ["in cell 1 the two interfaces together are rich in the semiconductor's anions, as the search could choose among a face's endings and add atoms; a real contact with fewer to draw on could have another barrier", "at electron barriers under 0.10 eV the Fermi level is inside r²SCAN's own conduction band, whose electrons may hold the barrier up", "in its cell the two crystals have mixed, so the interface isn't abrupt: the barrier there is that of the mixed layer found, and not of the contact's own crystal and face, and the interface energy includes the heat of that reaction, as far as this thin cell and short search let it go", "the search could add or remove atoms at the chemical potentials given, as if from a reservoir, and the interface energy includes what that gained; had the two crystals been their only source, with pure elements left over or the alloy's proportions shifted, the same cells would give 0.26 J/m², or less if those elements reacted in turn", "along (001) this ordered alloy is a stack of pure planes, and the search tried only three of each face's four endings, so which parent compound's layer meets the contact, and a surplus of up to a plane, may come from that limit or from only a slight preference"]}, "run_times": ["structure search with the learned potential PET-MAD, 2 runs (129 to 133 atoms): 681 to 1,000 s each on 16 vCPUs (AMD EPYC).", "r²SCAN relaxation in our DFT code (129 atoms): 133 s on 16 vCPUs (Intel Xeon).", "r²SCAN single point in our DFT code (129 atoms): 1,274 s on 16 vCPUs (Intel Xeon)."]}